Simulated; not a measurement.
{"step": "cyclo[CH2CH2CH2CH2CH]* → cyclo[CH2CH2CH2CHCH]* + H*", "face": "Rh(100)", "about": "Part of a network of reactions for the thermal atomic layer deposition of Rh on itself. The slab was cut from the crystal at rev-vdW-DF2's lattice (a = 3.811 Å), and is 7.6 Å thick, with its lowest 60% of atoms held. In rev-vdW-DF2 its surface energy is 14% above that of the lowest face that was tried, (111). In rev-vdW-DF2's tests of this slab with Cl, CO and an adatom, a finer k-mesh than the energies' moved an energy of adsorption by up to 0.01 eV (0.6%), a wider cell (where the site was the same) by 0.007 eV (0.4%), and more held layers by 0.02 eV (1.1%), where the percentages are of those energies' mean size.", "method": "Plane-wave PAW DFT in our DFT code. rev-vdW-DF2 made the structures and vibrations, from starts that learned potentials proposed, and r²SCAN+rVV10, optB88-vdW and RPBE are single points on those structures. optB88-vdW is close kin to rev-vdW-DF2, so their agreement shows little, and RPBE has no dispersion, so it binds large fragments too weakly. A star marks what is adsorbed. Each fragment is alone in its cell on a clean face, where a film that grows is crowded and rough. Energies are electronic, with no zero-point energy unless they say so. The slab is Rh80, with its lowest 48 atoms held, in a cell of 1.16 nm² by 25 Å, with a dipole correction. Its k-mesh is 2×2 shifted for structures and 3×3 for energies, which are extrapolated from a Gaussian smearing of 0.2 eV. Each energy had a search for lower electronic states. rev-vdW-DF2's also tested for a magnet, and the other methods have spin only where it found one. Wavenumbers are with the slab held still, so by the reduced mass the stretch of a bond to one of its atoms is too low, by up to about half where that atom is much the lighter. Reactants and products are each at their lowest found, and apart, from runs that aren't among those timed here. Atoms count as bonded within 1.22 times the sum of their covalent radii plus 0.1 Å, and hollows of different stacking aren't told apart.", "search": "The learned potential PET-MAD began 18 scans and 40 guesses with the bonds half made, and refined the lowest, which it also tried at 24 other places. Another learned potential climbed from 32 copies of the lowest tops. DFT tried 2 of the lowest paths, and a lower one may exist. Moves between sites and conformers are taken to be faster than the step. One calculator jumped between all these structures, which is the likely cause of any warning on its trajectory's energy.", "known_errors": ["Against 15 barriers of small molecules on Ru, Rh, Ir and NiAl, derived from measurements (three are those of functionals that match molecular beams, one of them RPBE), the mean absolute error was 0.41 eV (46% of the mean size) in rev-vdW-DF2, 0.50 (55%) in r²SCAN+rVV10, 0.35 (39%) in optB88-vdW and 0.16 (18%) in RPBE. On average rev-vdW-DF2 put the 7 from the gas 0.56 eV (77%) too low, the 5 splittings on the surface 0.29 eV (31%) too low and the 3 recombinations 0.28 eV (22%) too high. In rev-vdW-DF2, 29 differences between them of over 0.2 eV (0.87 on average) were 58% off, and 86% had the right sign. So rev-vdW-DF2 missed our pass mark (0.2 eV and 25%, with differences under 50% off and 85% right in sign). RPBE met it. Trends between faces are barely tested. No measured case had a halogen, a precursor or a large ligand, or was on Mo or a silicide.", "A random 162 steps were searched again on PET-MAD alone, about three times as hard and from another seed. In rev-vdW-DF2 its top was over 0.1 eV lower (about 14% of a typical barrier) in 24, and that much higher in 11. Only 10 of the lower ones were converged saddles that lead to the products, and those were at most 0.5 eV lower.", "As a test of the program alone, VASP made r²SCAN+rVV10 single points on the same structures for 1099 steps of smaller fragments without spin. Its barriers differed from our DFT code's by a mean 0.004 eV (0.6% of their mean size), and by at most 0.03."], "outcome": "The top is a saddle that was converged on DFT's forces, with a negative curvature along its mode. DFT relaxations from its two sides gave the structures before and after it. Those could stop at 0.05 eV/Å, so either may be a shelf and no true minimum.", "top_above_the_reactants_eV": {"rev-vdW-DF2": 0.19, "r²SCAN+rVV10": 0.17, "optB88-vdW": 0.27, "RPBE": 0.3, "range": "0.13 eV, 56% of their mean size (0.10 eV without RPBE)"}, "reaction_energy_eV": {"rev-vdW-DF2": -0.51, "r²SCAN+rVV10": -0.67, "optB88-vdW": -0.39, "RPBE": -0.3, "range": "0.37 eV, 79% of their mean size (0.28 eV without RPBE)", "signs": "agree"}, "rates": {"about": "By transition-state theory, at kT/h over the highest in free energy of the top and the two sides, with no tunnelling, diffusion or count of equivalent paths. Where two fragments meet, a constant is per site, and is to be multiplied by both coverages. The adsorbate's atoms vibrate harmonically on a rigid slab, with imaginary modes and those under 50 cm⁻¹ raised to that, which understates the entropy of what is loosely bound.", "°C": [200, 300, 400], "forward": {"rev-vdW-DF2_zero_point_change_to_the_top_eV": -0.11, "rev-vdW-DF2_prefactor_over_the_top_at_300_°C_per_s": "2.1e+12", "log10_rate_constant_per_s": {"rev-vdW-DF2": [11.4, 11.6, 11.8], "r²SCAN+rVV10": [11.7, 11.8, 11.9], "optB88-vdW": [10.6, 10.9, 11.2], "RPBE": [10.3, 10.7, 11.0], "range": [1.4, 1.1, 0.9], "range_without_RPBE": [1.1, 0.9, 0.7]}}, "backward": {"rev-vdW-DF2_zero_point_change_to_the_top_eV": 0.02, "rev-vdW-DF2_prefactor_over_the_top_at_300_°C_per_s": "6.0e+12", "log10_rate_constant_per_s": {"rev-vdW-DF2": [5.0, 6.4, 7.4], "r²SCAN+rVV10": [3.6, 5.3, 6.4], "optB88-vdW": [5.5, 6.8, 7.7], "RPBE": [6.2, 7.4, 8.2], "range": [2.6, 2.1, 1.8], "range_without_RPBE": [1.9, 1.5, 1.3]}}}, "in_rev-vdW-DF2": {"apart": {"cyclo[CH2CH2CH2CH2CH]*": "C to 1 Rh; H to 1 Rh", "cyclo[CH2CH2CH2CHCH]*": "C to 2 Rh (×2); H to 1 Rh (×2)", "H*": "H to 2 Rh"}, "along_the_path": {"before": {"eV_against_the_top_on_the_structures_mesh": -0.2, "parting_C3–H4_Å": 1.14, "bonded": "C to 1 Rh; H to 1 Rh"}, "top": {"eV_against_the_top_on_the_structures_mesh": 0.0, "parting_C3–H4_Å": 1.5, "bonded": "C to 1 Rh (×2); H to 2 Rh"}, "after": {"eV_against_the_top_on_the_structures_mesh": -0.71, "parting_C3–H4_Å": 3.88, "bonded": "C to 1 Rh (×2); H to 2 Rh"}}, "at_the_top": {"bonds_to_the_slab_Å": {"C1–Rh(s)": [2.12], "C3–Rh(s)": [2.33], "H4–Rh(s)": [1.69, 2.01]}, "own_bonds_Å": {"C1–C3": 1.49, "C3–C6": 1.55, "C6–C9": 1.53, "C1–C12": 1.53, "C9–C12": 1.53}, "bader_charge_e": -0.04, "bader_charges_e": {"C1": -0.1, "C3": -0.11, "C6": 0.04, "C9": 0.03, "C12": 0.03}, "work_function_eV": {"clean": 5.37, "with_it": 4.59}, "d_band_centre_of_the_bonded_atoms_when_clean_eV": -1.69, "largest_move_of_a_slab_atom_Å": 0.1, "wavenumbers_cm-1": "772i 58 64 103 159 217 275 355 419 544 564 703 821 828 839 882 894 914 965 988 1012 1047 1097 1136 1176 1197 1223 1253 1277 1293 1399 1411 1427 1635 2716 2885 2899 2911 2950 2975 2986 3000", "structure_Å": "C1 0.00 0.00 2.11; H2 0.15 1.09 2.24; C3 -1.41 -0.43 2.29; H4 -1.96 -1.39 1.27; H5 -2.15 0.36 2.50; C6 -1.40 -1.59 3.30; H7 -1.54 -1.15 4.30; H8 -2.19 -2.34 3.15; C9 0.02 -2.15 3.19; H10 0.10 -2.81 2.29; H11 0.32 -2.76 4.05; C12 0.88 -0.90 2.98; H13 1.87 -1.11 2.56; H14 1.05 -0.39 3.95; Rh(s) 0.49 -0.19 0.06; Rh(s) -2.18 -0.20 0.10; Rh(s) -2.20 -2.93 0.00"}}, "run_times": ["a search for a fragment's poses with the learned potential PET-MAD (94 atoms): 1,142 s on 16 vCPUs (Intel Xeon).", "a search for a step's saddles with the learned potential PET-MAD (94 atoms): 1,404 s on 16 vCPUs (AMD EPYC).", "rev-vdW-DF2 search for a saddle and its ends in our DFT code, with the learned potential PET-MAD choosing the steps, 2 runs (94 atoms): 879 to 2,839 s each on 16 vCPUs (Intel Xeon).", "rev-vdW-DF2 relaxation of a slab in our DFT code (80 atoms): 67 s on 16 vCPUs (Intel Xeon).", "rev-vdW-DF2 single point on a slab in our DFT code, with a search for lower electronic states, 3 runs (80 to 94 atoms): 36 to 1,001 s each on 16 vCPUs (AMD EPYC, Intel Xeon).", "r²SCAN+rVV10 single point on a slab in our DFT code, with a search for lower electronic states, 2 runs (80 to 94 atoms): 157 to 374 s each on 16 vCPUs (AMD EPYC, Intel Xeon).", "optB88-vdW single point on a slab in our DFT code, with a search for lower electronic states, 2 runs (80 to 94 atoms): 129 to 156 s each on 16 vCPUs (Intel Xeon).", "RPBE single point on a slab in our DFT code, with a search for lower electronic states, 2 runs (80 to 94 atoms): 110 to 153 s each on 16 vCPUs (Intel Xeon).", "searches for saddles and their ends with a learned potential, and not DFT (94 atoms): 13 s on one shared H100.", "rev-vdW-DF2 force constants of an adsorbate by finite differences in our DFT code, 3 runs (94 atoms): 619 to 1,157 s each on 16 vCPUs (AMD EPYC, Intel Xeon)."]}